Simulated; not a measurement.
{"formula": "Ba5Ta4O15", "space_group": "P-3m1", "property": "quasiparticle band gap", "method": {"name": "G₀W₀ from r²SCAN, without phonons or spin–orbit coupling, but for the values that name the coupling", "program": "dft", "known_error": "In our tests on 47 oxides of early transition metals, G₀W₀ from r²SCAN was nearly always too wide: by 0.3 eV on average against ten band gaps, and by 1.2 against 37 edges of absorption. With Ti, V or Cr that is probably partly because our basis is incomplete."}, "notes": ["For the gap with spin–orbit coupling, each band edge is moved as the coupling moves it in r²SCAN.", "Excitons absorb light below this gap: by some tens of meV in a covalent semiconductor, by up to several tenths of an eV in an oxide, and by 1 to 4 eV where molecular ions or separate groups, such as NO₂⁻ or VO₄³⁻, hold them.", "The DFT code gives the quasiparticle levels, and our own scripts extrapolate them in plane waves and k-points and interpolate them onto a denser mesh of k-points."], "structure": {"cell": {"a": 5.8, "c": 11.85}, "sites": [["Ba", "1a", 0, 0, 0], ["Ba", "2d", "1/3", "2/3", 0.2114], ["Ba", "2d", "1/3", "2/3", 0.5681], ["Ta", "2c", 0, 0, 0.3137], ["Ta", "2d", "1/3", "2/3", 0.8962], ["O", "3e", 0.5, 0, 0], ["O", "6i", 0.1633, 0.8367, 0.3859], ["O", "6i", 0.1689, 0.8311, 0.8093]], "relaxed_in": "r²SCAN", "starting_structure": "a measured one from the Crystallography Open Database"}, "values": {"band_gap_eV": 5.09, "gap_type": "indirect, but nearly direct", "valence_top_at": "A", "conduction_bottom_at": "Γ", "least_direct_gap_eV": 5.12, "least_direct_gap_at": "A", "numerical_error_eV": 0.07, "quasiparticle_weight_at_valence_top": 0.76, "quasiparticle_weight_at_conduction_bottom": 0.81, "gap_between_the_same_states_in_r²SCAN_eV": 3.62, "gap_between_the_same_states_with_bare_exchange_eV": 13.5, "band_gap_with_spin_orbit_eV": 4.98, "least_direct_gap_with_spin_orbit_eV": 5.0}, "measured": ["Measured: band gap 4.5 eV (powder, diffuse reflectance).", "Measured: band gap 3.98 eV (powder, UV-vis diffuse reflectance).", "Measured: optical gap 3.97 eV (hexagonal layered perovskite, powder, 298 K, UV-vis diffuse reflectance)."], "ground_state": {"method": "r²SCAN", "program": "dft", "energy_above_hull_meV_per_atom": 0, "band_gap_eV": 3.62, "band_gap_with_spin_orbit_eV": 3.51, "magnetic_order": "none"}, "notes_on_the_results": {"notes": ["At their nearest, the two edges' k-points lie 0.27 Å⁻¹ apart.", "Other k-points, in another valley or along a flat band, lie so near an edge in energy that whether the gap is direct is too close to tell. Taken at face value, the conduction band is 0.03 eV higher at A than at Γ.", "On 18 k-points, with the screening and the empty bands cut off at 100 eV, G₀W₀'s gap is an unconverged 4.77 eV. Extrapolating the mesh, from 9 and 18 points, changes that by 0.00 eV. Extrapolating the basis, by runs with harder PAW files and cutoffs of up to 260 eV on a coarser mesh, and by a remainder that is fitted to higher cutoffs in small cells, changes it by +0.31 eV. The numerical error is about ±0.07 eV, mostly from the basis."]}, "run_times": {"this_property": ["G₀W₀@r²SCAN quasiparticle energies with their ground state, 3 runs (24 atoms): from 42 s (4 k-points, 880 bands, 100 eV screening cutoff) to 66 s (4 k-points, 967 bands, 105 eV screening cutoff) on 4 vCPUs (Intel Xeon), summing to 2.8 min.", "G₀W₀@r²SCAN quasiparticle energies with their ground state, 2 runs (24 atoms): 26 s (18 k-points, 880 bands, 100 eV screening cutoff) and 33 s (4 k-points, 1,785 bands, 165 eV screening cutoff) on 16 vCPUs (AMD EPYC).", "G₀W₀@r²SCAN quasiparticle energies with their ground state (24 atoms, 4 k-points, 3,410 bands, 260 eV screening cutoff): 76 s on 60 vCPUs (AMD EPYC).", "r²SCAN single point with band energies (24 atoms, 36 k-points, bands at 5 k-points): 8 s on 4 vCPUs (AMD EPYC).", "r²SCAN+SOC single point with band energies (24 atoms, 36 k-points, with a search for the band edges over many further k-points): 33 s on 16 vCPUs (AMD EPYC).", "Together these used 1.9 vCPU-hours."]}}